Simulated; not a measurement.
{"formula": "Rb2CoO3", "space_group": "Cmce", "property": "altermagnetism and spin splitting", "method": {"name": "r²SCAN+U (U = 2.3 eV on Co)", "program": "dft", "known_error": "Its classing of a given order agreed with a second analysis for all 137 antiferromagnets in our tests, so it is as sure as the calculated order and structure."}, "notes": ["The remaining notes are on the crystal's structure and ground state.", "In our tests on oxides, the gap in r²SCAN with a U missed measured ones by 0.5 eV on average, and was about as often too wide as too narrow.", "r²SCAN+U can choose the wrong magnetic order, or give one to a crystal that really has none."], "structure": {"cell": {"a": 5.846, "b": 11.825, "c": 13.163}, "sites": [["Rb", "8f", 0, 0.0587, 0.1405], ["Rb", "8f", 0, 0.1363, 0.5751], ["Co", "8f", 0, 0.2432, 0.3293], ["O", "8e", 0.25, 0.2733, 0.25], ["O", "8f", 0, 0.0988, 0.3606], ["O", "8f", 0, 0.1682, 0.9356]], "relaxed_in": "r²SCAN+U (U = 2.3 eV on Co)", "starting_structure": "a calculated one from the Materials Cloud three-dimensional crystals database, as copied in the data set Massive Atomic Diversity"}, "values": {"is_altermagnet": false, "largest_spin_moment_within_a_sphere_μB": 2.85, "best_other_order_less_best_altermagnet_meV_per_magnetic_atom": -0.7}, "ground_state": {"method": "r²SCAN+U", "program": "dft", "energy_above_hull_meV_per_atom": 0, "magnetic_order": "antiferromagnetic"}, "notes_on_the_results": {"notes": ["In the calculated order, spins are opposed in all of the Co–Co pairs at 3.59 Å. The real crystal's pattern can be another.", "It isn't an altermagnet, since a translation takes one spin's atoms to the other's, which makes the two spins' bands the same at every k-point. Of the orders that were searched, the best altermagnet lies 0.7 meV per Co higher. That compares the best order of each sort on the structure and k-points of the search's rougher runs, and so leaves out what each gains by relaxing."]}}